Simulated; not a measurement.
{"material": "AlN with Si on 6.25% of the cation sites and compensating vacancies on 2.08% of the cation sites, as a (0001) film at +2% biaxial strain", "series": ["AlN with 3 X on cation sites and 1 cation vacancy, in a cell of 48 formula units, as a film at +2% strain: the element X changes", "AlN with 3 Si on cation sites and 1 cation vacancy, in a cell of 48 formula units, as a film: the strain changes"], "method": "Plane-wave PAW DFT in our DFT code, with static nuclei, in a neutral periodic cell of 48 formula units, Al44Si3N48. Structures were searched with the learned potential PET-MAD, which also proposed the steps, and relaxed on r²SCAN+rVV10's forces at the k-point (¼, ¼, ¼). Values in r²SCAN, PBEsol and LDA are each relaxed again in that functional, on its own lattice, and HSE06's are single points on the r²SCAN+rVV10 structures. Energies, gaps and charges are taken on four k-points that include Γ, after a search for lower electronic states, which also tries spin in the main method, and in the others if the gap is narrow. A gap is between the last filled and the first empty level there, a defect's included. The smooth cutoff is centred at 570 eV, or 510 eV in HSE06. The film is a bulk cell with no surfaces, whose plane is held at this strain from the same composition's stress-free wurtzite phase (positive is tensile). Its height is free. The cations are in one fixed quasi-random arrangement. Coordinations are Hoppe's effective ones, with their weighted bond lengths. The dopants' and vacancies' sites aren't searched again in the reversed state, so it can differ in energy. Uniform reversal is a climbing elastic band on which the columns of atoms along c are held in step. The atoms are otherwise free. A barrier is its top over the starting state. That top wasn't tested for a second unstable direction, so a lower way may lie beside it. The polarisation is half the charge that a reversal moves along c, by Berry phases. Those phases, and the images' and the reversed state's energies, are at (¼, ¼, ¼). The steepest slope is the field along c at which the band's own path would run downhill throughout. Nothing is relaxed in a field, so it only estimates the intrinsic coercive field. Real films switch by nuclei and moving walls, at lower fields. The free path holds no atoms, and its barrier depends on the cell's size. It was searched with PET-MAD, on which its way between the saddles rests. The other methods have only the saddle that is highest in the main one.", "known_errors": ["The checks against measurements give mean differences, for r²SCAN+rVV10 unless another method is named. Our marks were set beforehand. A value's is in brackets, and changes between compositions or stresses have to be within 50% of their size, with 80% going the right way.", "The polarisation, against the remanent one of AlScN, AlBN, AlYN, AlGdN, GaScN and ZnMgO films: 7% off on 15 values (mark 10%); the changes are 37% off; 6 of 6 go the right way. This met our marks.", "The steepest slope of a uniform reversal's energy against its polarisation, in stress-free cells, against alloy films' coercive fields: 4.0 times as large on 9 values (mark 50%). This missed our marks. In clamped AlScN it's 6 times. Films switch by nuclei and moving walls.", "That slope's relative changes, against those of coercive fields: the changes are 39% off; 12 of 14 go the right way. This met our marks.", "Barriers have no measured values. Other dopants weren't checked, nor the effects of vacancies.", "VASP's r²SCAN+rVV10 differs by 1% on 6 barriers (of 228 meV per formula unit on average).", "In undoped crystals, on 24 barriers (of 409 meV per formula unit on average), the differences from the RPA are 3% for r²SCAN+rVV10, 4% for r²SCAN, 8% for PBEsol, 4% for LDA and 2% for HSE06.", "The free path is searched twice, the second time harder, and the lower sound one is kept. ", "Our DFT code warns that the Berry phases' mesh is coarse, but 2×2×4 k-points changed 7 polarisations by 0.2% at most.", "Another quasi-random arrangement of the dopants changed 12 uniform barriers by 4% on average, and 19 meV per formula unit at most."], "starting_state": {"r²SCAN+rVV10": {"a_A": 3.157, "c_A": 4.907, "c_over_a": 1.555, "mean_u": 0.3871, "least_and_most_buckling_of_a_column_A": [0.32, 0.66], "volume_per_cation_site_A3": 21.18, "by_element": {"Al": {"coordination": 4.0, "bond_A": 1.904, "bader_charge_e": 2.5}, "Si": {"coordination": 3.9, "bond_A": 1.779, "bader_charge_e": 3.14}, "N": {"coordination": 3.9, "bond_A": 1.893, "bader_charge_e": -2.49}}, "mean_stress_in_the_plane_GPa": 8.7}, "gap_eV": {"r²SCAN+rVV10": 3.15, "HSE06": 3.9}}, "uniform_reversal": {"by the layered hexagonal structure": {"motion": "Each buckled layer flattens, and buckles the other way.", "barrier_meV_per_formula_unit": {"r²SCAN+rVV10": 270.4, "r²SCAN": 278.4, "PBEsol": 237.5, "LDA": 238.3, "HSE06": 269.1}, "polarisation_uC_per_cm2": {"r²SCAN+rVV10": 127.3, "r²SCAN": 127.3, "PBEsol": 125.8, "LDA": 127.6}, "steepest_slope_as_a_field_there_and_back_MV_per_cm": {"r²SCAN+rVV10": [28.4, 28.5], "r²SCAN": [29.1, 29.1], "PBEsol": [24.8, 24.9], "LDA": [25.3, 25.5]}, "reversed_state's_energy_meV_per_formula_unit": {"r²SCAN+rVV10": -0.3, "r²SCAN": -0.3, "PBEsol": -0.3, "LDA": -0.3}, "r²SCAN+rVV10": {"anions'_mean_travel_against_the_cations_A": 1.112, "effective_charge_of_an_anion_over_that_travel_e": -3.03, "images": {"charge_switched_uC_per_cm2": [0.0, 7.8, 18.8, 34.4, 56.5, 87.4, 127.4, 168.2, 199.3, 220.3, 235.9, 246.8, 254.7], "energy_meV_per_formula_unit": [0.0, 15.3, 55.0, 111.7, 177.9, 240.8, 270.7, 239.5, 175.1, 111.5, 54.6, 15.1, -0.3], "largest_force_left_eV_per_A": 0.08}}, "top": {"r²SCAN+rVV10": {"a_A": 3.157, "c_A": 4.304, "c_over_a": 1.364, "mean_u": 0.5001, "least_and_most_buckling_of_a_column_A": [0.0, 0.0], "volume_per_cation_site_A3": 18.57, "by_element": {"Al": {"coordination": 4.0, "bond_A": 1.871, "bader_charge_e": 2.53}, "Si": {"coordination": 3.7, "bond_A": 1.75, "bader_charge_e": 3.19}, "N": {"coordination": 3.9, "bond_A": 1.861, "bader_charge_e": -2.52}}, "mean_stress_in_the_plane_GPa": -18.8}, "gap_eV": {"r²SCAN+rVV10": 3.86, "HSE06": 4.59}}}}, "lowest_free_path_found": {"search": "PET-MAD relaxed 10 paths, towards 1 reversed state. The one that was kept, by its r²SCAN+rVV10 top, began as the route by the layered hexagonal structure, taken by single columns. It has 26 high summits in PET-MAD, of which r²SCAN+rVV10 refined 1.", "barrier_meV_per_formula_unit": {"r²SCAN+rVV10": 65.4, "r²SCAN": 63.1, "PBEsol": 63.0, "LDA": 65.1, "HSE06": 63.8}, "r²SCAN+rVV10": {"barrier_eV_per_cell": 3.14, "barrier_over_the_lowest_uniform_one": 0.24, "columns_at_the_top": {"under a fifth of the way": 6, "on their way": 2, "over four fifths of the way": 16}}, "top": {"r²SCAN+rVV10": {"a_A": 3.157, "c_A": 4.947, "c_over_a": 1.567, "mean_u": 0.5492, "least_and_most_buckling_of_a_column_A": [-0.69, 0.69], "volume_per_cation_site_A3": 21.35, "by_element": {"Al": {"coordination": 3.9, "bond_A": 1.898, "bader_charge_e": 2.5}, "Si": {"coordination": 3.6, "bond_A": 1.761, "bader_charge_e": 3.11}, "N": {"coordination": 3.8, "bond_A": 1.887, "bader_charge_e": -2.49}}, "mean_stress_in_the_plane_GPa": 7.3}, "gap_eV": {"r²SCAN+rVV10": 3.21, "HSE06": 3.98}}}, "changes": {"from": "AlN with Si on 6.25% of the cation sites and compensating vacancies on 2.08% of the cation sites, as a (0001) film at 0% biaxial strain", "the barrier to uniform reversal by the layered hexagonal structure, in meV per formula unit": {"r²SCAN+rVV10": -136.8, "r²SCAN": -134.2, "PBEsol": -132.8, "LDA": -138.6, "HSE06": -135.2, "methods_agree_on_the_sign": "yes"}, "the barrier on the lowest free path found, in meV per formula unit": {"r²SCAN+rVV10": -6.1, "r²SCAN": -4.9, "PBEsol": -7.1, "LDA": -8.0, "HSE06": -4.6, "methods_agree_on_the_sign": "yes"}, "the polarisation that reverses by the layered hexagonal structure, in μC/cm²": {"r²SCAN+rVV10": -9.4, "r²SCAN": -9.1, "PBEsol": -9.7, "LDA": -10.1, "methods_agree_on_the_sign": "yes"}}, "r²SCAN+rVV10_structure_at_the_top_by_the_layered_hexagonal_structure": {"cell_A": [[9.47, 0.0, 0.0], [0.0, 10.935, 0.0], [0.0, 0.0, 8.609]], "fractional_positions": {"Al": "0.9980 0.0004 0.9709; 0.1656 0.2517 0.9717; 0.9979 0.1676 0.2217; 0.1659 0.4173 0.2224; 0.0017 0.0003 0.4715; 0.1665 0.2494 0.4717; 0.9987 0.1674 0.7212; 0.1676 0.4174 0.7214; 0.9953 0.4986 0.9714; 0.1670 0.7482 0.9716; 0.9981 0.6660 0.2202; 0.1669 0.9173 0.2134; 0.9996 0.5002 0.4716; 0.1681 0.7514 0.4706; 0.0002 0.6661 0.7216; 0.1677 0.9169 0.7290; 0.3347 0.0008 0.9713; 0.5028 0.2560 0.9784; 0.3349 0.1681 0.2154; 0.5093 0.4225 0.2554; 0.5001 0.2465 0.4665; 0.3355 0.1700 0.7283; 0.3384 0.4968 0.9784; 0.5047 0.7451 0.9645; 0.3355 0.6658 0.2207; 0.5016 0.9137 0.2142; 0.3310 0.5003 0.4662; 0.4961 0.7526 0.4760; 0.3347 0.6637 0.7218; 0.5004 0.9154 0.7276; 0.6677 0.0000 0.9710; 0.8323 0.2555 0.9713; 0.6681 0.1667 0.2226; 0.8268 0.4223 0.2464; 0.6659 0.9993 0.4715; 0.8337 0.2512 0.4717; 0.6668 0.1689 0.7211; 0.8258 0.4198 0.6967; 0.6644 0.5010 0.9713; 0.8280 0.7459 0.9645; 0.8318 0.9132 0.2213; 0.8350 0.7503 0.4761; 0.6647 0.6562 0.6873; 0.8324 0.9147 0.7204", "Si": "0.3330 0.0006 0.4714; 0.5043 0.4187 0.6915; 0.6663 0.6621 0.2510", "N": "0.9994 0.9981 0.2213; 0.1676 0.2492 0.2218; 0.0012 0.1651 0.4710; 0.1668 0.4158 0.4730; 0.0004 0.9987 0.7212; 0.1677 0.2494 0.7217; 0.9991 0.1669 0.9720; 0.1673 0.4186 0.9708; 0.9998 0.5005 0.2226; 0.1676 0.7512 0.2204; 0.0026 0.6693 0.4697; 0.1763 0.9214 0.4717; 0.9997 0.5005 0.7205; 0.1684 0.7502 0.7219; 0.9990 0.6680 0.9722; 0.1681 0.9176 0.9707; 0.3349 0.9996 0.2250; 0.5013 0.2523 0.2277; 0.3325 0.1568 0.4718; 0.4920 0.4115 0.4784; 0.3349 0.0018 0.7177; 0.5002 0.2586 0.7176; 0.3359 0.1673 0.9719; 0.4993 0.4161 0.9686; 0.3356 0.4993 0.2264; 0.5082 0.7458 0.2248; 0.3321 0.6673 0.4709; 0.4897 0.9224 0.4704; 0.3428 0.4954 0.7188; 0.5009 0.7492 0.7155; 0.3346 0.6656 0.9716; 0.4992 0.9144 0.9715; 0.6661 0.9986 0.2217; 0.8320 0.2521 0.2227; 0.6668 0.1645 0.4726; 0.8377 0.4152 0.4719; 0.6653 0.9999 0.7208; 0.8329 0.2507 0.7204; 0.6656 0.1664 0.9710; 0.8315 0.4183 0.9713; 0.6656 0.5108 0.2087; 0.8240 0.7444 0.2245; 0.6645 0.6759 0.4641; 0.8348 0.9175 0.4710; 0.6555 0.4951 0.7342; 0.8304 0.7467 0.7157; 0.6662 0.6672 0.9743; 0.8332 0.9141 0.9710"}}, "run_times": ["one route's r²SCAN+rVV10 relaxations and elastic bands in our DFT code, with starts and steps from PET-MAD (95 atoms): 604 s on 8 vCPUs (AMD EPYC 9755).", "a search for paths with PET-MAD, and its r²SCAN+rVV10 saddles in our DFT code, 2 runs (95 atoms): 2,914 to 4,624 s each on 16 vCPUs (AMD EPYC 9755, Intel Xeon 6975P-C).", "r²SCAN+rVV10 single points in our DFT code, with a search for lower electronic states and Bader charges (95 atoms): 250 s on 8 vCPUs (AMD EPYC 9755).", "the phases, bands and saddle relaxed again in r²SCAN, in our DFT code, with steps from PET-MAD (95 atoms): 355 s on 8 vCPUs (AMD EPYC 9755).", "r²SCAN single points in our DFT code, with a search for lower electronic states (95 atoms): 50 s on 8 vCPUs (AMD EPYC 9755).", "the phases, bands and saddle relaxed again in PBEsol, in our DFT code, with steps from PET-MAD (95 atoms): 255 s on 8 vCPUs (AMD EPYC 9755).", "PBEsol single points in our DFT code, with a search for lower electronic states (95 atoms): 36 s on 8 vCPUs (AMD EPYC 9755).", "the phases, bands and saddle relaxed again in LDA, in our DFT code, with steps from PET-MAD (95 atoms): 267 s on 8 vCPUs (AMD EPYC 9755).", "LDA single points in our DFT code, with a search for lower electronic states (95 atoms): 46 s on 8 vCPUs (AMD EPYC 9755).", "HSE06 single points in our DFT code, with a search for lower electronic states (95 atoms): 21 s on one H100.", "r²SCAN+rVV10 single points in our DFT code, with a search for lower electronic states and Berry phases (95 atoms): 106 s on 8 vCPUs (AMD EPYC 9755).", "r²SCAN single points in our DFT code, with a search for lower electronic states and Berry phases (95 atoms): 133 s on 8 vCPUs (AMD EPYC 9755).", "PBEsol single points in our DFT code, with a search for lower electronic states and Berry phases (95 atoms): 75 s on 8 vCPUs (AMD EPYC 9755).", "LDA single points in our DFT code, with a search for lower electronic states and Berry phases (95 atoms): 74 s on 8 vCPUs (AMD EPYC 9755)."]}